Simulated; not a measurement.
{"formula": "PdIn2Sn2", "space_group": "I4_1/amd", "property": "Mössbauer parameters", "of": {"nucleus": "119Sn"}, "method": {"name": "r²SCAN", "program": "dft", "known_error": "In our tests its isomer shifts missed 27 measured ones by 0.12 mm/s on average, and its splittings were typically a quarter off, and too large for tin(II)."}, "notes": ["The parameters are for atoms at rest. Velocities are for the γ ray of 23.87 keV. The splitting has the sign of eQVzz, for the excited level's tabulated quadrupole moment Q of −132 mb (Stone, IAEA, INDC(NDS)-0833, 2021).", "The isomer shift is against CaSnO₃ or SnO₂, from the density at the nucleus by a straight line that is fitted to the measured shifts of 27 sites. How well it ranks similar crystals hasn't been tested.", "Spin–orbit coupling is left out, which can move the gradients at and beside In and Sn. In our tests it moved some heavy elements' by next to nothing, and Bi's in Bi₂Se₃ by over half.", "The remaining notes are on the crystal's structure and ground state.", "r²SCAN puts grey tin, the reference for Sn, about 0.1 eV per atom too far below white tin, the metal (against the real difference in Mehl et al., arXiv:2010.07168). So a metal's formation energy can be about 0.1 eV too high for each Sn atom, as our fit to measured intermetallics also finds, with a wide scatter. That changes its energy above the hull only where elemental Sn is a competing phase."], "values": {"sites": {"Sn": {"isomer_shift_mm_per_s": 2.54, "quadrupole_splitting_mm_per_s": -0.61, "Vzz_1e21_V_per_m2": 7.37, "asymmetry": 0.16, "Vzz_axis": "at right angles to c"}}}, "structure": {"origin_choice": 2, "cell": {"a": 4.69, "c": 22.388}, "sites": [["Pd", "4a", 0, 0.75, 0.125], ["In", "8e", 0, 0.25, 0.0608], ["Sn", "8e", 0, 0.25, 0.2035]], "relaxed_in": "r²SCAN", "starting_structure": "a calculated one from the Alexandria database"}, "ground_state": {"method": "r²SCAN", "program": "dft", "energy_above_hull_meV_per_atom": 166, "magnetic_order": "none"}, "notes_on_the_results": {"notes": ["By Löwdin's projections, Sn's valence shell holds 1.50 s and 2.43 p electrons, of which the p orbital along the axis of Vzz holds 0.75 electrons, and the two across it 0.84 each on average. These counts move charge from anions to cations, so they compare only between sites with like neighbours, and to about 0.03 electron. In our tests an imbalance of under 0.2 electron followed the gradient poorly. In a few test crystals an s electron was worth about +3.6 mm/s of shift, and a p electron −0.4."]}, "run_times": {"this_property": ["r²SCAN single point with electric field gradients, 2 runs (10 atoms): 11 s (1,600 k-points) and 11 s (800 k-points) on 16 vCPUs.", "r²SCAN single point (10 atoms, 512 k-points): 46 s on 4 vCPUs (Intel Xeon).", "Together these used 8.9 vCPU-minutes."]}}